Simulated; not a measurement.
{"formula": "Mg4In2Ga", "space_group": "Cmcm", "property": "electric field gradients and quadrupole couplings", "method": {"name": "r²SCAN", "program": "dft", "known_error": "In our tests on 74 crystals, 83 quadrupole couplings of various elements lay typically 10% from the measured ones, and within 25% four times in five, though small ones can be far off."}, "notes": ["The gradients are for atoms at rest. Vzz is the tensor's principal value of largest size. A coupling is the size of eQVzz/h, for the isotope's tabulated quadrupole moment Q (Stone, IAEA, INDC(NDS)-0833, 2021). A site's number counts its element's sites in the structure's order.", "Spin–orbit coupling is left out, which can move the gradients at and beside In. In our tests it moved some heavy elements' by next to nothing, and Bi's in Bi₂Se₃ by over half."], "caution": "Some of these results are doubtful; see the notes after them.", "structure": {"cell": {"a": 4.524, "b": 9.15, "c": 15.25}, "sites": [["Mg", "4a", 0, 0, 0], ["Mg", "4c", 0, 0.3162, 0.25], ["Mg", "8f", 0, 0.3825, 0.6465], ["In", "8f", 0, 0.3082, 0.0593], ["Ga", "4c", 0, 0.0046, 0.25]], "relaxed_in": "r²SCAN", "starting_structure": "a calculated one from the Alexandria database"}, "values": {"sites": {"Mg1": {"Vzz_1e21_V_per_m2": 1.33, "asymmetry": 0.26, "isotope": "25Mg", "quadrupole_coupling_size_MHz": 6.4, "highest_NQR_line_MHz": 1.89}, "Mg2": {"Vzz_1e21_V_per_m2": -0.18, "asymmetry": 0.69, "isotope": "25Mg", "quadrupole_coupling_size_MHz": 0.887, "highest_NQR_line_MHz": 0.247}, "Mg3": {"Vzz_1e21_V_per_m2": 0.65, "asymmetry": 0.27, "isotope": "25Mg", "quadrupole_coupling_size_MHz": 3.12, "highest_NQR_line_MHz": 0.924}, "In": {"Vzz_1e21_V_per_m2": 2.12, "asymmetry": 0.77, "isotope": "115In", "quadrupole_coupling_size_MHz": 39.5, "highest_NQR_line_MHz": 6.26}, "Ga": {"Vzz_1e21_V_per_m2": 8.55, "asymmetry": 0.9, "Vzz_axis": "along c", "isotope": "69Ga", "quadrupole_coupling_size_MHz": 35.4, "highest_NQR_line_MHz": 19.9}}}, "ground_state": {"method": "r²SCAN", "program": "dft", "energy_above_hull_meV_per_atom": 86, "magnetic_order": "none"}, "notes_on_the_results": {"notes": ["By Löwdin's projections, Ga's p orbital along the axis of Vzz holds 0.82 electrons, and the two across it 1.16 each on average. These counts move charge from anions to cations, so they compare only between sites with like neighbours, and to about 0.03 electron. In our tests such counts followed large changes of a gradient, but not always those of about 10%.", "At Mg1, Mg2, Mg3 and In, a coarser mesh of k-points may change the gradient by up to a quarter, or by 0.04 × 10²¹ V/m² where it is small.", "Where the asymmetry is near 1, Vzz's sign and axis say little.", "The remaining notes are on the crystal's structure and ground state.", "The crystal's relaxation moved far from the starting structure."]}, "run_times": {"this_property": ["r²SCAN single point with electric field gradients, 2 runs (14 atoms): 17 s (324 k-points) and 41 s (720 k-points) on 16 vCPUs (Intel Xeon).", "r²SCAN single point (14 atoms, 324 k-points): 26 s on 16 vCPUs (Intel Xeon).", "Together these used 22 vCPU-minutes."]}}